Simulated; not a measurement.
{"formula": "Mn3RhP2", "space_group": "Pmc2_1", "property": "magnetic ground state among collinear orders", "method": {"name": "r²SCAN", "program": "dft", "known_error": "On metals of V to Ni other than oxides and halides in our tests, it told rightly whether a magnet has a net moment or is an antiferromagnet in 82 of 96, made strong magnets' net moments 14% too large on average, and gave moments to 13 of 22 that have no magnetic order. Its competing phases and elements may have used any of our builds. Put on one zero, their energies agreed within 0.13 meV per atom in nine of ten, but about one magnetic run in fifty ended in another state."}, "notes": ["The moments are spins alone, and a site's is that within a sphere whose radius is about 0.4 of its atom's shortest bond.", "A label such as Mn1 counts that element's sites, in the structure's order.", "The polarisation is averaged over about 0.1 eV.", "Moments that are too large can reverse the polarisation's sign, as they do in iron.", "In our tests r²SCAN made most magnetic metals' net moments too large, a few by over half. A weak moment can be several times too large, and even a large one may not be real.", "r²SCAN's large moments on Mn made several metals' volumes over 5% too large in our tests."], "caution": "Some of these results are doubtful; see the notes after them.", "values": {"magnetic_order": "ferrimagnetic", "kind_of_order_is_decided_in_this_method": true, "net_moment_μB_per_formula_unit": 4.35, "magnetisation_T": 0.63, "site_moments_μB": {"Mn1": 3.68, "Mn2": -2.84, "Mn3": 3.66}, "spin_polarisation_at_fermi_level_percent": 18, "list_of_orders": [{"order": "the ground state's order (spins opposed in all of the Mn2–Mn3 pairs at 2.81 Å, all at 2.83 Å, all of the Mn1–Mn2 pairs at 2.92 Å and none of the Mn1–Mn3 pairs at 3.05 Å)", "energy_meV_per_magnetic_atom": -93}, {"order": "spins opposed in none of the Mn2–Mn3 pairs at 2.81 Å, all at 2.83 Å, half of the Mn1–Mn2 pairs at 2.92 Å and all of the Mn1–Mn3 pairs at 3.05 Å", "energy_meV_per_magnetic_atom": -13.1}, {"order": "parallel spins", "energy_meV_per_magnetic_atom": 0}]}, "structure": {"cell": {"a": 3.66, "b": 7.098, "c": 6.189}, "sites": [["Mn", "2a", 0, 0.0828, 0], ["Mn", "2a", 0, 0.3176, 0.3882], ["Mn", "2b", 0.5, 0.423, 0.06], ["Rh", "2b", 0.5, 0.1794, 0.6756], ["P", "2a", 0, 0.3771, 0.7726], ["P", "2b", 0.5, 0.1314, 0.2877]], "relaxed_in": "r²SCAN", "starting_structure": "a calculated one, made by putting other elements into a structure from the Materials Project or the Crystallography Open Database and relaxing it with the learned potential PET-OMat"}, "ground_state": {"method": "r²SCAN", "program": "dft", "energy_above_hull_meV_per_atom": 7}, "notes_on_the_results": {"notes": ["By their coarse meshes of k-points, the list's energies can be several meV off.", "Spins are opposed in all of the Mn2–Mn3 pairs at 2.81 Å and in all at 2.83 Å.", "This is the lowest state found from 58 collinear starts. The list's distances and energies, per Mn, are from rougher runs with fewer k-points, on one structure close to the final one. With the two compared states relaxed and with the full k-points, this state lies 63 meV per Mn below parallel spins. The list leaves out further states, from +2.8 up."]}}